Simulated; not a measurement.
{"defect": "a vacancy of Si", "place": "0.8 Å into the Si₀.₇₅Ge₀.₂₅ from interface 2, strained Si₀.₇₅Ge₀.₂₅(110) under SiO₂", "stack": "SiO₂ on strained Si₀.₇₅Ge₀.₂₅(110)", "series": ["the Si vacancy in a stack of SiO₂ on strained Si₀.₇₅Ge₀.₂₅(110), by its depth at interface 2, strained Si₀.₇₅Ge₀.₂₅(110) under SiO₂"], "model": "The clean cell has 231 atoms and is 10.9 × 11.5 Å in the plane. It repeats 19 Å of Si₀.₇₅Ge₀.₂₅ and 12 Å of amorphous SiO₂, with no vacuum. In the plane the Si₀.₇₅Ge₀.₂₅ has r²SCAN's lattice constant of Si (a = 5.444 Å). The alloy has its share of Ge in each plane, at random, but its atoms that bond to the film's anions are all Si, and so are those that bear H. Its band edges are those of a 16-atom cell, which in r²SCAN lay within 0.06 eV (about 10% of the gap) of the mean of six random 64-atom ones. The film is one small, fully bonded network of about 2.3 g/cm³, which stands in for the glass. The channel's atoms with one, two and three bonds to O number 10, 1 and 0 at interface 1, and 10, 0 and 0 at interface 2. The cell has the bonds of a model of SiO₂ on Si(110). That is one of 48 networks that were annealed by switching bonds under a model of springs, with six H atoms on chosen sorts of site. The learned potential PET-MAD relaxed the lowest, and r²SCAN chose among eight for a low energy, a clean gap, a small field in the channel and a usual density. The cell was aged until 47 anneals and pushes with PET-MAD proposed nothing that r²SCAN put 0.01 eV lower. r²SCAN then relaxed its atoms and its period. A real interface has many local structures, and this is only one.", "method": "Plane-wave PAW DFT in our DFT code, with waves that fade out about a cutoff of 510 eV and end at 561, the one k-point (¼, ¼, ¼) and 0.01 eV of Gaussian smearing. The meta-GGA r²SCAN and the screened hybrid HSE06 each relaxed all the atoms, at a fixed lattice. The learned potential PET-MAD, which knows no charge, relaxed 72 starts near this site and proposed 31 forms. Rough neutral single points, and then the relaxed states' orbitals, suggested which charges could be stable with the Fermi level between about -1.6 and 2.5 eV on HSE06's scale below. No charge past ±4 was tried, nor past ±2 in a cell that differs from the clean one only by an O atom or an added H. r²SCAN relaxed the likeliest forms, and some that were built by rule, with the charge +2, +1, 0, −1, −2, −3 or −4. In each charge that it held, it also relaxed any new form among the lowest two that another learned potential found from those forms and 32 or more distortions. That search had two rounds, whose starts and forms are counted together, repeats included. The second had more and other distortions, and handed up to twice as many forms to r²SCAN. HSE06 relaxed the lowest of them and further starts, with the charge +2, +1, 0, −1 or −2. Each charge's lowest state was then solved again, in every functional, with a free spin and a search for lower electronic states. A charge counts only if it stays at the defect. Its periodic images are removed by this study's own solution of Komsa and Pasquarello's model, with a Gaussian charge and a fitted dipole between layers of calculated permittivity, lined up at the far atoms. As a check, HSE06 relaxed each state again in a cell of twice the area, without that search. A layer's band edges are calculated apart, in the same functional on a k-mesh, and lined up by the potential at its inner atoms. They are the bulk material's, and lack a thin layer's confinement, though a monolayer's are those of the lone sheet. A crystal's have r²SCAN's shift from spin–orbit coupling, which nothing else has, and a glass's lie in the tails of its bands. No energy has vibrations or temperature.", "known_errors": "Against 10 measured levels of dangling bonds at Si and SiC under SiO₂, HSE06 was 0.58 eV off on average (28% of the gap). That failed our check, as it did no better between like cases than predicting no change. On Si its +1/0 levels were on average 0.31 eV too low (28%), and its 0/−1 levels 0.13 eV too high (12%). On SiC those of a C adatom over a second-layer C, which may not be the measured centre, were 2.01 eV too high (62%). Against 46 measured levels of main-group defects in bulk crystals, placed in the middle of such stacks' channels, HSE06 gave a value for 43, and was 0.13 eV off on average (7% of the gap). That missed our marks, but beat predicting no change between like cases. Against 24 measured levels of transition metals placed likewise, HSE06 was 0.18 eV off on average (13% of the gap). That passed our check. Against 9 measured levels in insulators, which are less surely assigned, HSE06 gave a value for 7, and was 0.54 eV off on average (8% of the insulator's calculated gap), mostly too low. That missed our marks, but beat predicting no change between like cases. Against 36 measured valence offsets at insulators, HSE06 was 0.73 eV off on average (36% of their size), mostly too low. That missed our marks, but beat predicting no change between like cases. HSE06's isotropic hyperfine couplings were a median of 22% from 9 measured ones. That missed our marks, but beat predicting no change between like cases. A 4×4 k-mesh moved r²SCAN's formation energies of seven defects by up to 0.03 eV (about 1%) in a stack on Si that is 12 Å wide, and a Si vacancy's by 0.18 eV (about 5%) in one of 11 Å. The search for forms had one round unless the method says two, and it can miss a lower one, above all in a glass. After one round, a harder search put some charge over 0.1 eV lower in r²SCAN in 18 of 70 random defects, by 0.55 eV on average (19% of those formation energies) and up to 1.3. After two, a third round did so in 8 of 50 others, by 0.47 eV on average (23% of those formation energies) and up to 1.0. A state with fewer than two unpaired electrons had our DFT code's light search for lower electronic states, and its standard one lowered none of 180 such states. In 139 defects, VASP's r²SCAN levels on the same structures differed by 0.02 eV on average (0.8% of the first layer's HSE06 gap).", "notes": ["In HSE06 these atoms have left their sites in the clean stack, by up to 1.6 Å: in charge +2, +1, 0 and −1, Si6. The energies and levels of such a charge include that rearrangement.", "In HSE06's charge +2 and +1 the defect's rebonding has left Si5 short of a bond, about 4 Å away and 0.7 Å into the Si₀.₇₅Ge₀.₂₅ from interface 2, strained Si₀.₇₅Ge₀.₂₅(110) under SiO₂. A carrier on such an atom counts as staying at the defect, but the place given and the model of the images don't follow it there. ", "A cell of twice the area moves HSE06's energy of charge +2 by +0.20 eV, 0 by -0.16 eV and −2 by -0.17 eV, so the values aren't converged to better than that.", "At a level outside the gap of Si₀.₇₅Ge₀.₂₅, one of the two charges would in time give its carrier to those bands. It stays at the defect here, since this thin cell's gap is wider or its own atoms hold it."], "conventions": "Edges, levels and orbitals count from each functional's own valence edge of Si₀.₇₅Ge₀.₂₅, where that layer comes nearest to the defect. A formation energy has the Fermi level there, and exchanges atoms with Si. A solid element has its r²SCAN structure, a dense k-mesh, and no spin unless it's Cr, Mn, Fe, Co or Ni. Atoms keep their numbers in the clean stack. The near atoms' places count from the defect's centre, with z across the layers. Each is at its periodic image nearest that, so a bond may cross the cell's edge. An IAO charge is an atom's charge in our DFT code's intrinsic atomic orbitals. A distortion includes any shift of whole layers against each other, which so small a cell can exaggerate.", "the_site_in_the_clean_stack_in_HSE06": {"atoms": [{"atom": "Si11", "bonds_angstrom": ["O 1.644", "Si 2.329", "Si 2.334", "Si 2.338"], "bond_angles_degrees": [106.4, 107.1, 107.6, 110.4, 112.0, 113.2], "iao_charge": 0.53}], "distances_between_its_neighbours_angstrom": [3.22, 3.24, 3.35, 3.74, 3.84, 3.87]}, "band_edges_eV": {"HSE06": {"Si₀.₇₅Ge₀.₂₅": {"valence": 0.0, "conduction": 0.9}, "amorphous SiO₂": {"valence": -3.87, "conduction": 3.61}}, "HISS": {"Si₀.₇₅Ge₀.₂₅": {"valence": 0.0, "conduction": 1.16}, "amorphous SiO₂": {"valence": -4.39, "conduction": 4.16}}, "TASK": {"Si₀.₇₅Ge₀.₂₅": {"valence": 0.0, "conduction": 0.82}, "amorphous SiO₂": {"valence": -3.63, "conduction": 4.87}}, "r²SCAN": {"Si₀.₇₅Ge₀.₂₅": {"valence": 0.0, "conduction": 0.55}, "amorphous SiO₂": {"valence": -3.26, "conduction": 3.1}}, "G₀W₀ from HSE06, in the bulk crystal, on HSE06's scale, with no like correction to the defect's levels": {"known_error": "G₀W₀'s edges aren't shown to be better than the hybrids'. It has no vertex terms or vibrations, its gap of Si is 1.41 eV, or 26% over the 1.12 measured at room temperature, and a start from r²SCAN made seven crystals' gaps 6 to 15% narrower.", "Si₀.₇₅Ge₀.₂₅": {"valence": -0.55, "conduction": 0.61}}}, "lowest held charges as the Fermi level rises through the gap of Si₀.₇₅Ge₀.₂₅": {"HSE06": ["0"], "HISS": ["0", "−1"], "TASK": ["0"], "r²SCAN": ["0"]}, "charge_transition_levels": [{"charges": "+2/+1", "eV": {"HSE06": -0.41, "HISS": -0.39, "TASK": -0.51}, "against Si₀.₇₅Ge₀.₂₅": {"under the valence edge": ["HSE06", "HISS", "TASK"]}, "in_HSE06": {"both_charges_can_be_the_lowest": false, "mass_weighted_distortion_angstrom_root_u": 2.4, "from the edges of Si₀.₇₅Ge₀.₂₅, eV": {"over_valence": -0.41, "under_conduction": 1.31}, "from the edges of amorphous SiO₂, eV": {"over_valence": 3.46, "under_conduction": 4.02}, "at the fixed atoms of charge +2": {"relaxation_energy_eV": 0.22}, "eV in a cell of twice the area": -0.49}}, {"charges": "+2/0", "eV": {"HSE06": -0.68, "HISS": -0.52, "TASK": -0.96}, "against Si₀.₇₅Ge₀.₂₅": {"under the valence edge": ["HSE06", "HISS", "TASK"]}, "in_HSE06": {"both_charges_can_be_the_lowest": true, "mass_weighted_distortion_angstrom_root_u": 20.1, "note": "The two charges differ in their bonds, so the distortion and any relaxation energy include that rebonding, which may have a barrier.", "from the edges of Si₀.₇₅Ge₀.₂₅, eV": {"over_valence": -0.68, "under_conduction": 1.57}, "from the edges of amorphous SiO₂, eV": {"over_valence": 3.19, "under_conduction": 4.28}, "eV in a cell of twice the area": -0.86}}, {"charges": "+1/0", "eV": {"HSE06": -0.94, "HISS": -0.65, "TASK": -1.41, "r²SCAN": -1.08}, "against Si₀.₇₅Ge₀.₂₅": {"under the valence edge": ["HSE06", "HISS", "TASK", "r²SCAN"]}, "in_HSE06": {"both_charges_can_be_the_lowest": false, "mass_weighted_distortion_angstrom_root_u": 19.6, "note": "The two charges differ in their bonds, so the distortion and any relaxation energy include that rebonding, which may have a barrier.", "from the edges of Si₀.₇₅Ge₀.₂₅, eV": {"over_valence": -0.94, "under_conduction": 1.84}, "from the edges of amorphous SiO₂, eV": {"over_valence": 2.93, "under_conduction": 4.55}, "eV in a cell of twice the area": -1.23}}, {"charges": "0/−1", "eV": {"HSE06": 0.9, "HISS": 1.1, "TASK": 0.85, "r²SCAN": 0.64}, "against Si₀.₇₅Ge₀.₂₅": {"over the conduction edge": ["HSE06", "TASK", "r²SCAN"], "in the gap": ["HISS"]}, "in_HSE06": {"both_charges_can_be_the_lowest": true, "mass_weighted_distortion_angstrom_root_u": 4.6, "that without the shift of the whole Si₀.₇₅Ge₀.₂₅ against the rest": 4.0, "from the edges of Si₀.₇₅Ge₀.₂₅, eV": {"over_valence": 0.9, "under_conduction": -0.01}, "from the edges of amorphous SiO₂, eV": {"over_valence": 4.77, "under_conduction": 2.7}, "at the fixed atoms of charge 0": {"vertical_level_eV": 1.1, "relaxation_energy_eV": 0.2}, "at the fixed atoms of charge −1": {"vertical_level_eV": 0.63, "relaxation_energy_eV": 0.28}, "eV in a cell of twice the area": 1.04}}, {"charges": "−1/−2", "eV": {"HSE06": 1.49, "HISS": 1.87, "TASK": 1.46, "r²SCAN": 1.2}, "against Si₀.₇₅Ge₀.₂₅": {"over the conduction edge": ["HSE06", "HISS", "TASK", "r²SCAN"]}, "in_HSE06": {"both_charges_can_be_the_lowest": true, "mass_weighted_distortion_angstrom_root_u": 14.7, "note": "The two charges differ in their bonds, so the distortion and any relaxation energy include that rebonding, which may have a barrier.", "from the edges of Si₀.₇₅Ge₀.₂₅, eV": {"over_valence": 1.49, "under_conduction": -0.6}, "from the edges of amorphous SiO₂, eV": {"over_valence": 5.36, "under_conduction": 2.11}, "at the fixed atoms of charge −2": {"vertical_level_eV": 0.51, "relaxation_energy_eV": 0.98}, "eV in a cell of twice the area": 1.35}}], "U = E(q+1) + E(q−1) − 2E(q), in eV, by q": {"+1": {"HSE06": -0.53, "HISS": -0.26, "TASK": -0.9}, "0": {"HSE06": 1.85, "HISS": 1.75, "TASK": 2.26, "r²SCAN": 1.73}, "−1": {"HSE06": 0.59, "HISS": 0.77, "TASK": 0.61, "r²SCAN": 0.56}}, "charge_states": [{"charge": "+2", "formation_energy_eV": {"HSE06": 3.65, "HISS": 3.71}, "in_HSE06": {"net_spin_moment_mu_B": 0, "atoms": [{"atom": "O188", "bonds_angstrom": {"Si6": 1.651, "Si143": 1.655}, "bond_angles_degrees": [134.2], "iao_charge": -0.9, "iao_charge_in_the_clean_stack": -0.91}, {"atom": "Si6", "bonds_angstrom": {"O219": 1.636, "O188": 1.651, "Si12": 2.433, "Si15": 2.562}, "bond_angles_degrees": [95.4, 102.4, 103.0, 108.1, 114.2, 133.9], "iao_charge": 1.04, "iao_charge_in_the_clean_stack": 0.48}, {"atom": "Si22", "bonds_angstrom": {"Si13": 2.308, "Ge17": 2.352, "Ge36": 2.358}, "bond_angles_degrees": [116.0, 117.5, 118.4], "iao_charge": 0.23, "iao_charge_in_the_clean_stack": 0.0}, {"atom": "Si12", "bonds_angstrom": {"O200": 1.636, "Ge20": 2.348, "Si10": 2.402, "Si6": 2.433}, "bond_angles_degrees": [96.6, 103.5, 105.0, 105.2, 108.8, 134.6], "iao_charge": 0.51, "iao_charge_in_the_clean_stack": 0.51}, {"atom": "Si5", "bonds_angstrom": {"O231": 1.603, "Si2": 2.324, "Si16": 2.352}, "bond_angles_degrees": [113.2, 118.8, 127.7], "iao_charge": 0.84, "iao_charge_in_the_clean_stack": 0.52}], "distances_across_the_defect_angstrom": {"O188–Si6": 1.65, "Si6–Si12": 2.43, "O188–Si12": 3.23, "O188–Si22": 3.79, "Si6–Si22": 4.12, "Si22–Si12": 4.31}, "new_bonds_angstrom": {"Si6–Si12": 2.43, "Si6–O188": 1.65}, "broken_bonds_angstrom": {"Si5–Si6": 3.94}, "largest_move_of_a_host_atom_angstrom": {"within 5 Å": 1.22, "beyond": 0.78}, "localised_orbitals": [{"eV": -0.16, "spin": "both", "filling": 0.0, "share_on_the_near_atoms": 0.57, "largest_shares": {"Si22": 0.38}}], "included_correction_for_periodic_images_eV": 0.07, "near_atoms_angstrom": {"O188": [0.14, 0.85, -1.18], "Si6": [-1.34, 0.73, -0.45], "Si12": [-1.56, -1.66, -0.06], "Si22": [1.79, -0.04, 2.11], "Si143": [0.74, 0.4, -2.66], "O199": [1.48, -1.04, -2.59], "O219": [-2.46, 1.35, -1.47], "Si15": [-2.35, 1.73, 1.68], "O200": [-2.71, -1.93, -1.2], "Si10": [-0.07, -3.54, -0.22], "O172": [-0.49, 0.33, -3.66], "Ge36": [0.16, -0.07, 3.82], "Ge20": [-2.64, -2.0, 1.99], "Si13": [2.92, 1.93, 1.71], "Ge17": [2.96, -2.05, 1.77], "O231": [0.32, 3.76, -1.59], "Si5": [0.19, 4.34, -0.1], "Si16": [1.51, 3.81, 1.77], "Si2": [-1.38, -5.51, 0.09]}}, "change of HSE06's formation energy in a cell of twice the area, eV": 0.2}, {"charge": "+1", "formation_energy_eV": {"HSE06": 3.23, "HISS": 3.31, "r²SCAN": 3.31}, "in_HSE06": {"net_spin_moment_mu_B": 1, "atoms": [{"atom": "O188", "bonds_angstrom": {"Si143": 1.643, "Si6": 1.654}, "bond_angles_degrees": [136.0], "iao_charge": -0.9, "iao_charge_in_the_clean_stack": -0.91}, {"atom": "Si6", "bonds_angstrom": {"O219": 1.645, "O188": 1.654, "Si12": 2.425, "Si15": 2.556}, "bond_angles_degrees": [95.3, 102.4, 104.1, 106.2, 113.4, 135.3], "iao_charge": 1.03, "iao_charge_in_the_clean_stack": 0.48}, {"atom": "Si22", "bonds_angstrom": {"Si13": 2.341, "Ge36": 2.381, "Ge17": 2.382}, "bond_angles_degrees": [109.7, 109.8, 111.5], "iao_charge": 0.01, "iao_charge_in_the_clean_stack": 0.0}, {"atom": "Si12", "bonds_angstrom": {"O200": 1.642, "Ge20": 2.35, "Si10": 2.399, "Si6": 2.425}, "bond_angles_degrees": [96.1, 103.3, 104.7, 105.0, 108.8, 135.4], "iao_charge": 0.5, "iao_charge_in_the_clean_stack": 0.51}, {"atom": "Si5", "bonds_angstrom": {"O231": 1.608, "Si2": 2.324, "Si16": 2.346}, "bond_angles_degrees": [112.6, 120.1, 127.0], "iao_charge": 0.83, "iao_charge_in_the_clean_stack": 0.52}], "distances_across_the_defect_angstrom": {"O188–Si6": 1.65, "Si6–Si12": 2.43, "O188–Si12": 3.25, "O188–Si22": 3.51, "Si6–Si22": 3.74, "Si22–Si12": 3.94}, "new_bonds_angstrom": {"Si6–Si12": 2.43, "Si6–O188": 1.65}, "broken_bonds_angstrom": {"Si5–Si6": 3.94}, "largest_move_of_a_host_atom_angstrom": {"within 5 Å": 1.2, "beyond": 0.77}, "hirshfeld_spins": {"Si22": 0.51}, "hyperfine_couplings_MHz": [{"atom": "Si22", "isotope": "Si-29", "isotropic": -245.7, "principal_values": [-373.3, -182.4, -181.5]}, {"atom": "Si46", "isotope": "Si-29", "isotropic": -21.4, "principal_values": [-33.4, -15.7, -15.1]}, {"atom": "Si6", "isotope": "Si-29", "isotropic": -14.9, "principal_values": [-16.6, -14.3, -13.9]}, {"atom": "Si12", "isotope": "Si-29", "isotropic": -14.8, "principal_values": [-15.1, -15.0, -14.3]}], "localised_orbitals": [{"eV": 0.55, "spin": "down", "filling": 0.0, "share_on_the_near_atoms": 0.55, "largest_shares": {"Si22": 0.31, "Si5": 0.1}}], "included_correction_for_periodic_images_eV": 0.05, "near_atoms_angstrom": {"O188": [0.12, 0.89, -1.22], "Si6": [-1.32, 0.74, -0.44], "Si12": [-1.53, -1.65, -0.05], "Si22": [1.53, -0.06, 1.84], "Si143": [0.74, 0.42, -2.67], "O199": [1.47, -1.02, -2.6], "O219": [-2.47, 1.34, -1.45], "Si15": [-2.35, 1.73, 1.68], "O200": [-2.68, -1.91, -1.2], "Si10": [-0.07, -3.54, -0.21], "O172": [-0.48, 0.35, -3.69], "Ge36": [0.19, -0.07, 3.81], "Si13": [2.87, 1.86, 1.72], "Ge20": [-2.64, -1.99, 2.0], "Ge17": [2.92, -2.0, 1.8], "O231": [0.34, 3.8, -1.58], "Si5": [0.2, 4.35, -0.07], "Si16": [1.53, 3.79, 1.77], "Si2": [-1.38, -5.5, 0.1]}}, "change of HSE06's formation energy in a cell of twice the area, eV": 0.13}, {"charge": "0", "formation_energy_eV": {"HSE06": 2.29, "HISS": 2.66, "r²SCAN": 2.22}, "in_HSE06": {"net_spin_moment_mu_B": 0, "atoms": [{"atom": "O188", "bonds_angstrom": {"Si143": 1.629, "Si6": 1.633}, "bond_angles_degrees": [123.3], "iao_charge": -0.91, "iao_charge_in_the_clean_stack": -0.91}, {"atom": "Si6", "bonds_angstrom": {"O231": 1.624, "O188": 1.633, "O219": 1.648, "Si5": 2.28}, "bond_angles_degrees": [103.1, 107.2, 107.9, 108.1, 109.6, 120.1], "iao_charge": 1.44, "iao_charge_in_the_clean_stack": 0.48}, {"atom": "Si22", "bonds_angstrom": {"Ge17": 2.417, "Ge36": 2.428, "Si13": 2.508}, "bond_angles_degrees": [98.2, 98.3, 106.3], "iao_charge": 0.01, "iao_charge_in_the_clean_stack": 0.0}, {"atom": "Si12", "bonds_angstrom": {"O200": 1.672, "Ge20": 2.37, "Si10": 2.395}, "bond_angles_degrees": [102.1, 105.6, 114.5], "iao_charge": 0.58, "iao_charge_in_the_clean_stack": 0.51}, {"atom": "Si5", "bonds_angstrom": {"Si6": 2.28, "Si16": 2.376, "Si2": 2.408, "Si15": 2.474}, "bond_angles_degrees": [103.1, 103.7, 107.2, 109.8, 114.6, 118.3], "iao_charge": -0.09, "iao_charge_in_the_clean_stack": 0.52}, {"atom": "O231", "bonds_angstrom": {"Si145": 1.612, "Si6": 1.624}, "bond_angles_degrees": [131.4], "iao_charge": -0.92, "iao_charge_in_the_clean_stack": -0.9}, {"atom": "Si15", "bonds_angstrom": {"Si26": 2.319, "Si14": 2.324, "Si19": 2.435, "Si5": 2.474}, "bond_angles_degrees": [97.4, 99.1, 102.0, 104.3, 114.8, 139.6], "iao_charge": -0.01, "iao_charge_in_the_clean_stack": -0.06}], "distances_across_the_defect_angstrom": {"O188–Si6": 1.63, "Si22–Si12": 2.91, "O188–Si22": 3.32, "O188–Si12": 3.45, "Si6–Si22": 4.19, "Si6–Si12": 4.38}, "new_bonds_angstrom": {"Si5–Si15": 2.47, "Si6–O188": 1.63, "Si6–O231": 1.62}, "broken_bonds_angstrom": {"Si5–O231": 3.08, "Si6–Si15": 3.72}, "largest_move_of_a_host_atom_angstrom": {"within 5 Å": 1.65, "beyond": 0.6}, "localised_orbitals": [{"eV": 1.07, "spin": "both", "filling": 0.0, "share_on_the_near_atoms": 0.55, "largest_shares": {"Si22": 0.14, "Si12": 0.13, "Si13": 0.08, "Si10": 0.05}}], "included_correction_for_periodic_images_eV": 0.0, "near_atoms_angstrom": {"O188": [0.3, 0.82, -1.44], "Si22": [1.12, -0.35, 1.56], "Si12": [-0.98, -1.89, 0.26], "Si6": [-0.6, 2.18, -1.31], "O200": [-1.92, -1.6, -1.09], "Si143": [0.82, 0.22, -2.86], "O219": [-2.15, 1.85, -1.76], "O199": [1.59, -1.19, -2.71], "Si5": [-0.66, 3.34, 0.65], "Si13": [2.62, 1.66, 1.61], "Ge36": [0.11, -0.08, 3.75], "Ge20": [-2.59, -1.85, 2.0], "O172": [-0.49, 0.03, -3.75], "Si15": [-2.44, 2.18, 1.93], "Ge17": [2.82, -2.05, 1.8], "Si10": [0.04, -4.03, -0.11], "O231": [-0.01, 3.27, -2.36], "Si19": [-3.82, 0.18, 1.78], "Si16": [1.37, 3.64, 1.84], "Si26": [-1.25, 1.9, 3.9], "Si145": [-0.74, 4.18, -3.47], "Si2": [-1.36, 5.58, 0.13], "Si14": [-4.02, 3.87, 1.97]}}, "change of HSE06's formation energy in a cell of twice the area, eV": -0.16, "higher_forms_without_the_electronic_search": {"HSE06": [{"eV_higher": 0.16, "net_spin_moment_mu_B": 0, "new_bonds_angstrom": {"Si6–O188": 1.67}}], "r²SCAN": [{"eV_higher": 0.12, "net_spin_moment_mu_B": 0, "new_bonds_angstrom": {"Si6–O188": 1.68}}, {"eV_higher": 0.34, "net_spin_moment_mu_B": 0, "new_bonds_angstrom": {"Si5–Si15": 2.49, "Si6–Si143": 2.4, "Si6–O231": 1.65, "Si12–O188": 1.68, "Si22–O188": 1.69}, "broken_bonds_angstrom": {"Si5–O231": 2.99, "Si6–Si15": 3.85, "Si143–O188": 3.45}}, {"eV_higher": 0.56, "net_spin_moment_mu_B": 0, "new_bonds_angstrom": {"Si5–Si15": 2.48, "Si6–O188": 1.63, "Si6–O231": 1.63, "Si12–Si144": 2.56, "Si22–O200": 1.68}, "broken_bonds_angstrom": {"Si5–O231": 3.08, "Si6–Si15": 3.76, "Si144–O200": 3.99}}, {"eV_higher": 0.81, "net_spin_moment_mu_B": 0, "new_bonds_angstrom": {"Si6–Si12": 2.33, "Si12–Si22": 2.59, "Si12–O188": 1.64}, "broken_bonds_angstrom": {"Si10–Si12": 3.61, "Si12–Ge20": 3.41}}, {"eV_higher": 0.88, "net_spin_moment_mu_B": 0, "new_bonds_angstrom": {"Si12–O188": 1.68}}, {"eV_higher": 0.95, "net_spin_moment_mu_B": 0, "new_bonds_angstrom": {"Si6–Si12": 2.39, "Si6–O188": 1.66}, "broken_bonds_angstrom": {"Si5–Si6": 3.89}}]}}, {"charge": "−1", "formation_energy_eV": {"HSE06": 3.2, "HISS": 3.76, "r²SCAN": 2.87}, "in_HSE06": {"net_spin_moment_mu_B": 1, "atoms": [{"atom": "O188", "bonds_angstrom": {"Si143": 1.619, "Si6": 1.628}, "bond_angles_degrees": [125.0], "iao_charge": -0.91, "iao_charge_in_the_clean_stack": -0.91}, {"atom": "Si6", "bonds_angstrom": {"O188": 1.628, "O231": 1.63, "O219": 1.652, "Si5": 2.275}, "bond_angles_degrees": [103.6, 106.3, 107.5, 108.3, 109.5, 120.6], "iao_charge": 1.44, "iao_charge_in_the_clean_stack": 0.48}, {"atom": "Si22", "bonds_angstrom": {"Si13": 2.421, "Ge36": 2.425, "Ge17": 2.426}, "bond_angles_degrees": [98.8, 99.6, 102.1], "iao_charge": -0.12, "iao_charge_in_the_clean_stack": 0.0}, {"atom": "Si12", "bonds_angstrom": {"O200": 1.68, "Si10": 2.36, "Ge20": 2.361}, "bond_angles_degrees": [101.7, 108.6, 112.5], "iao_charge": 0.46, "iao_charge_in_the_clean_stack": 0.51}, {"atom": "Si5", "bonds_angstrom": {"Si6": 2.275, "Si16": 2.383, "Si2": 2.401, "Si15": 2.459}, "bond_angles_degrees": [102.0, 102.9, 105.2, 109.5, 116.4, 120.1], "iao_charge": -0.1, "iao_charge_in_the_clean_stack": 0.52}, {"atom": "O231", "bonds_angstrom": {"Si145": 1.607, "Si6": 1.63}, "bond_angles_degrees": [132.0], "iao_charge": -0.93, "iao_charge_in_the_clean_stack": -0.9}, {"atom": "Si15", "bonds_angstrom": {"Si26": 2.32, "Si14": 2.328, "Si19": 2.43, "Si5": 2.459}, "bond_angles_degrees": [96.0, 99.4, 102.6, 105.3, 114.2, 139.4], "iao_charge": -0.01, "iao_charge_in_the_clean_stack": -0.06}], "distances_across_the_defect_angstrom": {"O188–Si6": 1.63, "Si22–Si12": 3.26, "O188–Si22": 3.27, "O188–Si12": 3.45, "Si6–Si22": 4.06, "Si6–Si12": 4.36}, "new_bonds_angstrom": {"Si5–Si15": 2.46, "Si6–O188": 1.63, "Si6–O231": 1.63}, "broken_bonds_angstrom": {"Si5–O231": 3.1, "Si6–Si15": 3.7}, "largest_move_of_a_host_atom_angstrom": {"within 5 Å": 1.61, "beyond": 0.6}, "hirshfeld_spins": {"Si12": 0.32, "Si22": 0.15, "Si10": 0.07, "Si13": 0.06}, "hyperfine_couplings_MHz": [{"atom": "Si12", "isotope": "Si-29", "isotropic": -554.3, "principal_values": [-627.0, -520.5, -515.3]}, {"atom": "Si22", "isotope": "Si-29", "isotropic": -462.2, "principal_values": [-484.8, -455.2, -446.5]}, {"atom": "Si13", "isotope": "Si-29", "isotropic": -84.9, "principal_values": [-97.2, -79.8, -77.6]}, {"atom": "Si2", "isotope": "Si-29", "isotropic": -67.4, "principal_values": [-73.9, -65.3, -62.9]}], "localised_orbitals": [{"eV": -0.48, "spin": "up", "filling": 1.0, "share_on_the_near_atoms": 0.39, "largest_shares": {"Si12": 0.11, "Si22": 0.09, "Ge20": 0.04, "Si10": 0.03}}, {"eV": -0.27, "spin": "down", "filling": 1.0, "share_on_the_near_atoms": 0.39, "largest_shares": {"Si22": 0.13, "Si12": 0.07, "Ge20": 0.04, "Ge36": 0.03}}, {"eV": -0.14, "spin": "down", "filling": 1.0, "share_on_the_near_atoms": 0.36, "largest_shares": {"Si22": 0.13, "Si12": 0.07, "Ge17": 0.04, "Ge36": 0.03}}, {"eV": 0.72, "spin": "up", "filling": 1.0, "share_on_the_near_atoms": 0.69, "largest_shares": {"Si12": 0.21, "Si22": 0.2, "Si13": 0.07, "Si10": 0.06}}], "included_correction_for_periodic_images_eV": -0.01, "near_atoms_angstrom": {"O188": [0.28, 0.79, -1.45], "Si22": [1.21, -0.14, 1.54], "Si12": [-1.11, -1.94, 0.12], "Si6": [-0.6, 2.15, -1.28], "Si143": [0.82, 0.21, -2.86], "O200": [-2.17, -1.73, -1.16], "O219": [-2.16, 1.85, -1.72], "O199": [1.59, -1.2, -2.74], "Si5": [-0.62, 3.27, 0.7], "Si13": [2.74, 1.73, 1.72], "Ge36": [0.19, -0.03, 3.74], "Ge20": [-2.58, -1.88, 1.97], "Si15": [-2.41, 2.15, 1.95], "O172": [-0.48, 0.03, -3.76], "Ge17": [2.8, -1.95, 1.81], "O231": [-0.02, 3.25, -2.34], "Si10": [-0.05, -4.04, -0.12], "Si19": [-3.8, 0.16, 1.8], "Si16": [1.42, 3.66, 1.88], "Si26": [-1.22, 1.91, 3.93], "Si145": [-0.75, 4.13, -3.47], "Si2": [-1.31, 5.51, 0.15], "Si14": [-3.99, 3.87, 1.99]}}, "change of HSE06's formation energy in a cell of twice the area, eV": -0.03, "higher_forms_without_the_electronic_search": {"r²SCAN": [{"eV_higher": 0.24, "net_spin_moment_mu_B": 1, "new_bonds_angstrom": {"Si6–O188": 1.67}}, {"eV_higher": 0.46, "net_spin_moment_mu_B": 1, "new_bonds_angstrom": {"Si6–Si12": 2.4, "Si6–O188": 1.67}, "broken_bonds_angstrom": {"Si5–Si6": 3.51}}, {"eV_higher": 0.67, "net_spin_moment_mu_B": 1, "new_bonds_angstrom": {"Si6–Si12": 2.37, "Si12–O188": 1.69}, "broken_bonds_angstrom": {"Si10–Si12": 3.47, "Si12–Ge20": 2.77}}, {"eV_higher": 0.72, "net_spin_moment_mu_B": 1, "new_bonds_angstrom": {"Si12–O188": 1.68}}, {"eV_higher": 1.15, "net_spin_moment_mu_B": 1, "new_bonds_angstrom": {"Si6–Si135": 2.39, "Si6–O188": 1.65, "Si15–O219": 1.67}, "broken_bonds_angstrom": {"Si6–Si15": 3.09, "Si135–O219": 3.36}}]}}, {"charge": "−2", "formation_energy_eV": {"HSE06": 4.69, "HISS": 5.63, "r²SCAN": 4.07}, "in_HSE06": {"net_spin_moment_mu_B": 0, "atoms": [{"atom": "O188", "bonds_angstrom": {"Si143": 1.595, "Si6": 1.697}, "bond_angles_degrees": [149.2], "iao_charge": -0.92, "iao_charge_in_the_clean_stack": -0.91}, {"atom": "Si6", "bonds_angstrom": {"O219": 1.691, "O188": 1.697, "Si15": 2.539, "Si5": 2.636}, "bond_angles_degrees": [84.3, 88.1, 95.6, 98.9, 102.5, 161.3], "iao_charge": 0.9, "iao_charge_in_the_clean_stack": 0.48}, {"atom": "Si22", "bonds_angstrom": {"Si13": 2.38, "Ge36": 2.399, "Ge17": 2.435}, "bond_angles_degrees": [99.8, 101.3, 103.3], "iao_charge": -0.2, "iao_charge_in_the_clean_stack": 0.0}, {"atom": "Si12", "bonds_angstrom": {"O200": 1.676, "Ge20": 2.393, "Si10": 2.507}, "bond_angles_degrees": [96.0, 98.5, 101.1], "iao_charge": 0.42, "iao_charge_in_the_clean_stack": 0.51}], "distances_across_the_defect_angstrom": {"O188–Si6": 1.7, "Si6–Si12": 2.66, "O188–Si12": 3.13, "O188–Si22": 3.25, "Si6–Si22": 3.26, "Si22–Si12": 3.43}, "new_bonds_angstrom": {"Si6–O188": 1.7}, "largest_move_of_a_host_atom_angstrom": {"within 5 Å": 1.03, "beyond": 0.53}, "localised_orbitals": [{"eV": 0.24, "spin": "both", "filling": 1.0, "share_on_the_near_atoms": 0.58, "largest_shares": {"Si15": 0.14, "Si22": 0.12, "Si5": 0.09, "Si6": 0.08}}, {"eV": 0.58, "spin": "both", "filling": 1.0, "share_on_the_near_atoms": 0.67, "largest_shares": {"Si22": 0.23, "Si12": 0.1, "Si6": 0.06, "Si5": 0.05}}], "included_correction_for_periodic_images_eV": 0.09, "near_atoms_angstrom": {"Si6": [-1.09, 1.18, -0.31], "O188": [0.23, 0.9, -1.34], "Si12": [-1.37, -1.45, -0.04], "Si22": [1.26, 0.0, 1.6], "Si143": [0.79, 0.42, -2.76], "O219": [-2.35, 1.46, -1.4], "O199": [1.52, -1.04, -2.73], "O200": [-2.53, -1.76, -1.21], "Si15": [-2.45, 1.67, 1.77], "Si5": [-0.13, 3.63, -0.16], "Si10": [-0.14, -3.63, -0.15], "Si13": [2.77, 1.83, 1.76], "Ge36": [0.23, -0.06, 3.77], "Ge20": [-2.59, -1.95, 1.96], "O172": [-0.44, 0.35, -3.78], "Ge17": [2.78, -1.89, 1.82], "O231": [0.47, 3.84, -1.72]}}, "change of HSE06's formation energy in a cell of twice the area, eV": -0.17, "higher_forms_without_the_electronic_search": {"HSE06": [{"eV_higher": 0.14, "net_spin_moment_mu_B": 0, "new_bonds_angstrom": {"Si6–O188": 1.7, "Si6–O200": 1.68, "Si12–Si144": 2.39}, "broken_bonds_angstrom": {"Si144–O200": 3.33}}], "r²SCAN": [{"eV_higher": 0.15, "net_spin_moment_mu_B": 0, "new_bonds_angstrom": {"Si6–O188": 1.71, "Si6–O200": 1.68, "Si12–Si144": 2.39}, "broken_bonds_angstrom": {"Si144–O200": 3.32}}, {"eV_higher": 0.21, "net_spin_moment_mu_B": 0, "new_bonds_angstrom": {"Si6–Si12": 2.61, "Si12–O188": 1.71}, "broken_bonds_angstrom": {"Si10–Si12": 2.66}}, {"eV_higher": 0.38, "net_spin_moment_mu_B": 0, "new_bonds_angstrom": {"Si6–Si12": 2.53, "Si6–O188": 1.71, "Si10–O200": 1.63, "Si12–Si144": 2.43}, "broken_bonds_angstrom": {"Si5–Si6": 2.66, "Si10–Si12": 3.16, "Si144–O200": 3.1}}, {"eV_higher": 0.88, "net_spin_moment_mu_B": 0, "new_bonds_angstrom": {"Si6–Si135": 2.4, "Si6–O188": 1.65, "Si15–O219": 1.67}, "broken_bonds_angstrom": {"Si6–Si15": 3.1, "Si135–O219": 3.35}}]}}], "charges_tried_and_not_held": {"r²SCAN": {"+2": "a hole lay in the stack's own filled states, wholly or in part", "−3": "an electron lay in the stack's own empty states, wholly or in part", "−4": "an electron lay in the stack's own empty states, wholly or in part"}}, "agreement_of_the_functionals": {"formation_energies_of_one_sign": "5 of 5"}, "run_times": ["r²SCAN relaxation in our DFT code (231 atoms): 51 s on 16 vCPUs (AMD EPYC).", "search of the defect's forms with the learned potential PET-MAD, 2 runs (230 atoms): 339 to 399 s each on 16 vCPUs (AMD EPYC).", "r²SCAN single point with a search for lower states in our DFT code (231 atoms): 155 s on 16 vCPUs (AMD EPYC).", "r²SCAN rough single points on the proposed forms in our DFT code, 7 runs (230 atoms): 77 to 195 s each on 16 vCPUs (AMD EPYC, AMD EPYC 9755, Intel Xeon).", "r²SCAN relaxation in our DFT code, 70 runs (230 to 231 atoms): 11 to 32 s each on one H100.", "relaxations with a learned potential, and not DFT, 10 runs (230 atoms): 7 to 16 s each on one shared H100.", "r²SCAN single point with a search for lower states in our DFT code, 7 runs (230 atoms): 14 to 35 s each on one H100.", "HSE06 relaxation in our DFT code (231 atoms): 279 s on 16 vCPUs (AMD EPYC).", "HSE06 single point with a search for lower states in our DFT code (231 atoms): 31 s on one H200.", "HSE06 relaxation in our DFT code, 12 runs (230 to 461 atoms): 14 to 81 s each on one H100.", "HSE06 single point with a search for lower states in our DFT code, 9 runs (230 atoms): 32 to 47 s each on one H100.", "HISS single point with a search for lower states in our DFT code, 5 runs (230 atoms): 53 to 58 s each on one H100.", "HISS single point with a search for lower states in our DFT code (231 atoms): 48 s on one H200.", "TASK single point with a search for lower states in our DFT code, 5 runs (230 atoms): 14 to 25 s each on one H100.", "TASK single point with a search for lower states in our DFT code (231 atoms): 124 s on 16 vCPUs (AMD EPYC).", "HSE06 relaxation in our DFT code (462 atoms): 39 s on one H200."]}